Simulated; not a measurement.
{"formula": "Nd2W2O7(TeO3)2", "space_group": "P-1", "property": "band gap under pressure", "method": {"name": "r²SCAN, from cells of slightly less and more volume with the shape and atoms relaxed, at 0 K", "program": "our DFT code", "known_error": "In our tests of r²SCAN on nine mostly stiff crystals without moments, the gap's dE/d ln V was on average 1.0 eV from the measured one and its dE/dP 7 meV per GPa, though a soft crystal's error per GPa can be many times that; none of those tests used our PAW files with 4f in the core."}, "notes": ["With 4f held in the core, the band edges are those of the other electrons, and the real crystal may have a 4f level between them.", "The slopes leave out spin–orbit coupling, which can change them.", "The remaining notes are on the crystal's structure and ground state.", "Nd is calculated as trivalent, with its 4f electrons held in the core, so their moment and levels are left out. Its PAW file is pslibrary's, regenerated with an added f projector that was set by agreement with VASP.", "The gap in r²SCAN is usually too narrow, but the 4f levels that are left out, above all Pr's and Tb's, can really lie inside a wide gap, and make the real one narrower still.", "The ground state's values with spin–orbit coupling are our DFT code's without it, plus the changes that VASP finds in r²SCAN, since our DFT code can't add it with our PAW files that hold 4f electrons in the core."], "values": {"gap_slope_with_pressure_meV_per_GPa": -15.7, "gap_slope_with_log_volume_eV": 1.09, "least_direct_gap_slope_with_log_volume_eV": 2.12, "hydrostatic_bulk_modulus_GPa": 69.3}, "structure": {"cell": {"a": 6.668, "b": 6.927, "c": 11.63, "alpha": 90.19, "beta": 98.15, "gamma": 93.41}, "sites": [["Nd", "2i", 0.1344, 0.3717, 0.3663], ["Nd", "2i", 0.2718, 0.8685, 0.8824], ["W", "2i", 0.251, 0.8833, 0.1886], ["W", "2i", 0.3859, 0.3726, 0.7016], ["Te", "2i", 0.253, 0.3908, 0.0497], ["Te", "2i", 0.3278, 0.8179, 0.5575], ["O", "2i", 0.0117, 0.1023, 0.8525], ["O", "2i", 0.0767, 0.3218, 0.1558], ["O", "2i", 0.1171, 0.6535, 0.4865], ["O", "2i", 0.1529, 0.4578, 0.7242], ["O", "2i", 0.1776, 0.8543, 0.679], ["O", "2i", 0.2309, 0.6678, 0.0491], ["O", "2i", 0.2948, 0.0474, 0.3091], ["O", "2i", 0.2994, 0.6556, 0.2801], ["O", "2i", 0.319, 0.2515, 0.5656], ["O", "2i", 0.3438, 0.0423, 0.0718], ["O", "2i", 0.4201, 0.1696, 0.8022], ["O", "2i", 0.4883, 0.6111, 0.6223], ["O", "2i", 0.4907, 0.5882, 0.8541]], "relaxed_in": "r²SCAN", "starting_structure": "a measured one from the Crystallography Open Database"}, "ground_state": {"method": "r²SCAN", "program": "our DFT code", "energy_above_hull_meV_per_atom": 0, "band_gap_eV": 3.64, "band_gap_with_spin_orbit_eV": 3.58, "magnetic_order_without_4f_moments": "none"}, "notes_on_the_results": {"notes": ["With 2% less and more volume (steps of 0.02 in ln V), and the shape and atoms relaxed, the pressure changes by +1.48 and −1.29 GPa, which is a bulk modulus of 69.3 GPa. Each 1% of volume changes a by 0.16%, b by 0.37% and c by 0.46%, and the angles too.", "The r²SCAN gap changes by −24 meV when squeezed and by +20 meV when stretched, so dE/d ln V is 1.09 eV and dE/dP is −15.7 meV per GPa.", "The least direct gap changes by −44 meV when squeezed and by +40 meV when stretched, so its dE/d ln V is 2.12 eV and its dE/dP is −30.6 meV per GPa."]}, "run_times": {"this_property": ["Our DFT code, r²SCAN relaxation in a fixed cell, 9 runs (38 atoms, 80 k-points): from 39 s (4 steps) to 4.0 min (7 steps) on 16 vCPUs, summing to 20 min.", "Our DFT code, r²SCAN single point with band energies, 3 runs (38 atoms, 24 k-points): from 39 s (bands at 62 k-points) to 45 s (bands at 51 k-points) on 16 vCPUs (Intel Xeon), summing to 2.1 min.", "Together these used 5.9 vCPU-hours."]}}